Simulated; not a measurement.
{"formula": "K2UBr5", "space_group": "Pnma", "property": "Bader charges", "method": {"name": "r²SCAN+U (U = 1 eV on uranium), with Bader's analysis of the density", "program": "our DFT code", "known_error": "In our tests on over 100 crystals, our DFT code's and VASP's mean charges of an element differed by 0.01 e in the median, and by about 0.3 e at most, in perchlorates, where our DFT code's match a calculation with all the electrons."}, "notes": ["A Bader charge is not an oxidation state: in a salt it's usually smaller, and in an alloy it also counts how the atoms share the space.", "Our own script averages the atoms' charges, and gives any maximum of the density on a bond between two like atoms of a non-metal or metalloid to those atoms.", "The values leave out spin–orbit coupling.", "The remaining notes are on the crystal's structure and ground state.", "The ground state's moments on uranium are the spins alone, without the orbital moments that spin–orbit coupling brings. The real moments on uranium, and their order, may be quite different, or they may vanish.", "In our tests on UO₂, CeO₂ and CeF₃, the gap in r²SCAN+U was about 1 to 3 eV too narrow (against the measured gaps in Chen and Kaltsoyannis, J. Phys. Chem. C 126, 11426, 2022; Lukens et al., Chemical Science, 2023; and Itoh et al., Journal of Luminescence, 2009).", "With spin–orbit coupling a gap in r²SCAN+U is usually too narrow, so it needn't be nearer the real one than the gap without.", "r²SCAN+U can choose the wrong magnetic order, or give one to a crystal that really has none."], "caution": "The crystal's structure or ground state is in some doubt; see the notes after the results.", "values": {"mean_charges_e": {"K": 0.86, "U": 2.03, "Br": -0.75}, "mean_basin_volumes_Å3": {"K": 21.9, "U": 22.7, "Br": 39.4}}, "structure": {"cell": {"a": 13.426, "b": 9.245, "c": 8.486}, "sites": [["K", "8d", 0.1715, 0.0042, 0.0525], ["U", "4c", 0.0044, 0.25, 0.5749], ["Br", "4c", 0.006, 0.25, 0.9315], ["Br", "4c", 0.182, 0.25, 0.3681], ["Br", "4c", 0.2908, 0.25, 0.8333], ["Br", "8d", 0.0802, 0.5441, 0.6685]], "relaxed_in": "r²SCAN+U (U = 1 eV on uranium)", "starting_structure": "a calculated one from the Materials Project"}, "ground_state": {"method": "r²SCAN+U", "program": "our DFT code", "energy_above_hull_meV_per_atom": 0, "magnetic_order": "ferromagnetic", "kind_of_order_is_decided_in_this_method": false}, "notes_on_the_results": {"notes": ["The remaining notes are on the crystal's structure and ground state.", "The magnetic order is undecided, since the lowest states are too close to rank with confidence.", "The ground state's band edges weren't searched for again with spin–orbit coupling, so its gap with that may be too wide."]}, "run_times": {"this_property": ["Our DFT code, r²SCAN+U single point with Bader charges (32 atoms, 54 k-points, spin-polarised): 1.9 min on 16 vCPUs (AMD EPYC)."]}}